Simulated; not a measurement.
{"formula": "Mg2GeO4", "space_group": "Imma", "property": "self-trapping of a carrier as a small polaron", "of": {"carrier": "electron"}, "method": {"name": "r²SCAN supercell at one k-point, searched from several distortions in PBEsol, with the carrier's self-interaction avoided by taking its energy from an orbital of the distorted, neutral cell and its forces from a run with a twentieth of it, and corrected for the cell's size", "program": "VASP 6.6.1, with our DFT code for the permittivities, and pydefect 0.10.1 for the correction", "known_error": "In 34 cases in oxides and halides, of which only three were free holes, it agreed with measurement on whether a carrier traps itself."}, "notes": ["A starting distortion around a single atom was calculated for Ge, and for no other element.", "The remaining notes are on the crystal's structure and ground state.", "The gap in r²SCAN is typically 20 to 30% too narrow, by our tests."], "structure": {"cell": {"a": 5.891, "b": 5.871, "c": 8.355}, "sites": [["Mg", "4c", 0.25, 0.25, 0.25], ["Mg", "4e", 0, 0.25, 0.6396], ["Ge", "4a", 0, 0, 0], ["O", "8h", 0, 0.0141, 0.2208], ["O", "8i", 0.2221, 0.25, 0.0007]], "relaxed_in": "r²SCAN", "starting_structure": "a guess, made by putting other elements into another crystal's structure, and relaxing or resizing it with learned potentials"}, "values": {"trapping_energy_eV": 0.0}, "ground_state": {"method": "r²SCAN", "program": "our DFT code", "energy_above_hull_meV_per_atom": 52, "magnetic_order": "none"}, "notes_on_the_results": {"notes": ["The supercell has 84 atoms, and its images lie 10.2 Å apart. In that cell, at one mean-value k-point, away from Γ, VASP relaxed two starting distortions with PBEsol, and then with r²SCAN the lowest that stayed localised and the likeliest that didn't. In r²SCAN, at that k-point, the undistorted cell's lowest empty orbital is 52% on O, 38% on Ge and 11% on Mg, counting only what lies within spheres about the atoms, which would miss much of it if it is s-like. The electron's level is the energy of the lowest empty orbital of the distorted, neutral cell.", "A localised electron is only metastable, and costs 0.40 eV more than a free one at the conduction-band bottom. So the trapping energy is given as 0. Its level lies 1.38 eV below that edge, and the distortion costs 1.78 eV.", "37% of its orbital is on one Ge, with 54% in all on six O nearby. The Ge's 6 bonds to O, of 1.86 to 1.97 Å, lengthen by between 0.12 and 0.20 Å.", "These energies already include pydefect's correction for the cell's small size, mostly for the ions' polarisation beyond it. It lowers the electron's energy by 0.42 eV and deepens its level by 0.84 eV, but those parts depend on the supercell, and only the totals belong to the crystal. The correction uses a high-frequency permittivity of 3.0 to 3.3 by axis, and a static permittivity of 7.1 to 12.8 by axis.", "The remaining notes are on the crystal's structure and ground state.", "The crystal lies 52 meV per atom above another structure of this formula, a measured one (COD 9010486) in space group Fd-3m."]}, "run_times": {"this_property": ["Our DFT code, r²SCAN single point (14 atoms, 72 k-points): 4 s on 4 vCPUs (AMD EPYC).", "Our DFT code, r²SCAN DFPT Γ-point phonons, permittivity and Born charges with their ground state (14 atoms, 72 k-points, further k-points of its own for the field's response): 20 s on 16 vCPUs (AMD EPYC).", "pydefect, finite-size charge corrections, 4 runs: 2 to 3 s each on 4 vCPUs (Intel Xeon), summing to 9 s."]}}